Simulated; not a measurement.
{"molecule": "TaCl4(acac)", "what": "The cross section and rate for the ionisation of (acetylacetonato)tetrachlorotantalum by electrons, with its polarisability, in the gas", "formula": "C5H7Cl4O2Ta", "ligands": {"acac": "acetylacetonato"}, "about": "Each species is calculated as one molecule in vacuum, in its lowest form found. Molecules are chosen to fill series, and some have never been made.", "series": ["The ions of TaCl4X, in the gas"], "method": {"structure": "The lowest form found of the neutral, a singlet, from starts that the learned potential OrbMol-v2 proposed. It was relaxed in ωB97X-D3(BJ), in PySCF.", "cross_section": "The binary-encounter-Bethe (BEB) model of Kim and Rudd (Phys. Rev. A 50, 3954), a formula with no fitted constant, on the binding and kinetic energies of Hartree–Fock orbitals from PySCF 2.15.1. Those are in def2-TZVP. The level with the largest share (98%) of the orbital that ωB97X-D3(BJ)'s ion lacks is moved to ωB97M-V's vertical ionisation energy, as is any that lies above that, and the others keep Hartree–Fock's energies, which are often too deep. The rates depend strongly on those levels, so they're rougher than the peak. It's the total over all the ions that a collision gives, but leaves out excitation followed by autoionisation. Orbitals of like energies are listed together. Atoms beyond Ne have that basis uncontracted, and SBKJC core potentials, after Huo and Kim (Chem. Phys. Lett. 319, 576). Ionisation from those cores is left out.", "on_G₀W₀'s_levels": "The same sum, on ωB97X-D3(BJ)'s orbitals in that basis, with their binding energies from PySCF's G₀W₀ (density-fitted, by analytic continuation), and with no level moved. Each estimates a band of the photoelectron spectrum, without spin–orbit coupling, though beyond about 20 eV a real band often breaks up into satellites. Levels that DFT puts deeper than 40 eV only keep DFT's energies, and are marked so. A level's make-up is Löwdin's, in the free atoms' orbitals.", "dipole_and_polarisability": "ωB97M-V without its VV10 term, in PySCF, with all electrons in x2c-TZVPPall and diffuse functions. The polarisability is the electronic part alone, from the dipole in small static fields."}, "checks_against_measurements": ["On 1 measured peak cross section of a transition metal's compound, BEB on Hartree–Fock's levels is off by 0.30 Å² (2.0%), but that is too few to judge. BEB on G₀W₀'s levels is off by 9.7%.", "The rates, and the cross sections away from the peak, aren't checked.", "On 23 measured first photoelectron bands of transition metals' compounds (mostly closed shells), G₀W₀ is off by a mean of 0.25 eV (2.6%) and at most 0.7 eV, which passes the limit of 5% that was set beforehand. Their deeper levels aren't checked.", "On 16 measured polarisabilities (of hydrides, halides, three metallocenes and OsO4), ωB97M-V is off by a mean of 0.31 Å³ (3.6%), which passes the limit of 6% that was set beforehand, as do its trends. It had no case like this one, so this counts as unchecked."], "vertical_ionisation_energy_eV": {"ωB97M-V": 9.6, "PBE0-D3(BJ)": 9.42, "r²SCAN-D4": 9.23, "B2GP-PLYP-D3(BJ)": 9.61}, "Hartree–Fock_orbitals_[binding_eV,kinetic_eV,electrons]": [[10.5, 37.5, 2, "moved to the ionisation energy"], [11.6, 25.5, 4], [12.1, 25.5, 4], [12.4, 25.3, 2], [12.8, 27.5, 2], [13.0, 51.6, 2], [13.4, 27.0, 4], [13.8, 22.2, 2], [14.3, 30.8, 2], [14.6, 32.0, 2], [15.1, 41.2, 2], [15.3, 28.3, 2], [15.5, 38.5, 2], [15.9, 33.0, 4], [16.3, 29.4, 2], [16.9, 39.8, 2], [17.4, 36.2, 2], [17.7, 45.8, 2], [18.2, 36.4, 2], [19.6, 38.3, 2], [20.5, 48.4, 2], [22.0, 53.0, 2], [23.4, 48.9, 2], [27.2, 37.7, 2], [28.8, 39.8, 2], [29.0, 16.4, 6], [29.5, 17.4, 2], [30.3, 43.2, 2], [39.1, 70.7, 4], [53.3, 46.8, 6], [92.4, 36.3, 2], [307.8, 435.9, 10], [560.7, 794.3, 4]], "BEB_cross_section_Å²": {"10 eV": 0.052, "12 eV": 0.398, "15 eV": 2.84, "20 eV": 8.96, "30 eV": 18.2, "50 eV": 26.3, "70 eV": 28.3, "100 eV": 27.9, "200 eV": 22.4, "500 eV": 13.3, "1000 eV": 8.07}, "its_peak": {"eV": 78, "Å²": 28.4}, "BEB_rate_coefficient_for_Maxwellian_electrons_m³_per_s": {"kT = 2 eV": {"value": 4.3e-16, "with_the_methods'_highest_and_lowest_ionisation_energies": [4.3e-16, 4.7e-16]}, "kT = 3 eV": {"value": 4.1e-15, "with_the_methods'_highest_and_lowest_ionisation_energies": [4.1e-15, 4.3e-15]}, "kT = 5 eV": {"value": 3.1e-14, "with_the_methods'_highest_and_lowest_ionisation_energies": [3.1e-14, 3.2e-14]}, "kT = 10 eV": {"value": 1.8e-13, "with_the_methods'_highest_and_lowest_ionisation_energies": [1.8e-13, 1.8e-13]}}, "on_G₀W₀'s_levels": {"G₀W₀_levels_[binding_eV,kinetic_eV,electrons,make-up]": [[9.8, 42.3, 2, "52% C 2p, 31% O 2p"], [10.7, 25.9, 4, "98% Cl 3p"], [10.9, 33.6, 2, "79% Cl 3p"], [11.2, 26.8, 2, "92% Cl 3p"], [11.3, 37.7, 4, "65% Cl 3p, 22% O 2p"], [11.8, 27.6, 2, "75% Cl 3p"], [12.0, 35.0, 2, "64% Cl 3p, 22% O 2p"], [12.4, 30.6, 2, "62% Cl 3p"], [12.6, 23.0, 2, "81% Cl 3p"], [12.9, 33.0, 2, "67% Cl 3p"], [13.2, 31.1, 2, "66% Cl 3p"], [13.3, 38.0, 2, "36% Cl 3p, 25% O 2p"], [13.8, 25.8, 2, "72% Cl 3p"], [14.0, 37.5, 2, "32% O 2p, 26% C 2p"], [14.5, 34.1, 4, "45% C 2p, 27% H 1s"], [15.2, 29.6, 2, "56% C 2p, 34% H 1s"], [15.3, 40.4, 2, "48% C 2p, 21% H 1s"], [15.7, 43.9, 2, "55% C 2p, 29% O 2p"], [15.8, 34.6, 2, "50% C 2p, 27% O 2p"], [16.3, 34.6, 2, "52% C 2p, 31% O 2p"], [17.4, 36.8, 2, "50% C 2p, 21% O 2p"], [18.0, 48.9, 2, "42% C 2p, 38% O 2p"], [19.2, 53.8, 2, "47% O 2p"], [20.5, 49.4, 2, "30% C 2p, 27% C 2s"], [23.7, 38.6, 2, "43% C 2s, 31% C 2p"], [24.1, 16.3, 6, "90% Cl 3s"], [24.7, 20.1, 2, "72% Cl 3s"], [24.9, 41.2, 2, "46% C 2s, 22% C 2p"], [25.7, 41.7, 2, "47% C 2s"], [32.8, 71.1, 4, "57% O 2s"], [47.9, 46.6, 6, "97% Ta 5p", "DFT's"], [82.5, 36.7, 2, "98% Ta 5s", "DFT's"], [281.6, 435.4, 10, "99% C 1s", "DFT's"], [524.3, 793.7, 4, "100% O 1s", "DFT's"]], "BEB_cross_section_Å²": {"10 eV": 0.0181, "12 eV": 0.918, "15 eV": 4.71, "20 eV": 12.3, "30 eV": 22.9, "50 eV": 31.6, "70 eV": 33.5, "100 eV": 32.5, "200 eV": 25.8, "500 eV": 15.1, "1000 eV": 9.14}, "its_peak": {"eV": 74, "Å²": 33.5}, "BEB_rate_coefficient_for_Maxwellian_electrons_m³_per_s": {"kT = 2 eV": 6.9e-16, "kT = 3 eV": 6.2e-15, "kT = 5 eV": 4.3e-14, "kT = 10 eV": 2.3e-13}, "agreement": "Its first level, at 9.84 eV, is 2% above ωB97M-V's vertical ionisation energy. Its peak is 18% above that on Hartree–Fock's levels, and its rate at kT = 3 eV is 50% above theirs."}, "in_ωB97M-V": {"dipole_moment_D": 6.94, "mean_polarisability_Å³": 25.8}, "atoms_in_ωB97X-D3(BJ)_Å": "Ta 0.000 0.000 0.000; Cl 2.160 -0.219 -0.731; Cl -0.931 0.951 -1.865; Cl 0.400 2.054 1.030; Cl -0.586 -2.170 -0.646; C 0.715 -1.897 3.886; C -0.122 -1.238 2.833; O 0.515 -0.846 1.793; C -1.502 -1.066 2.992; C -2.293 -0.420 2.035; C -3.763 -0.214 2.238; O -1.822 0.038 0.935; H 1.506 -1.198 4.198; H 1.211 -2.775 3.443; H 0.123 -2.204 4.758; H -1.974 -1.427 3.904; H -3.982 0.863 2.174; H -4.110 -0.609 3.200; H -4.304 -0.707 1.415", "run_times": ["ωB97X-D3(BJ) relaxations of a neutral species, with its vibrations, and its single points in four functionals and with spin–orbit coupling, and its ions at that structure, its Hartree–Fock orbitals and its dipole in small fields, in PySCF (19 atoms): 2,045 s on 16 vCPUs (AMD EPYC).", "ωB97X-D3(BJ) single points of a neutral and its cation, with the neutral's Hartree–Fock orbitals and G0W0 levels, in PySCF (19 atoms): 476 s on 16 vCPUs (Intel Xeon)."]}